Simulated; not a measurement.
{"formula": "Ca2P2S6", "space_group": "P2_1/c", "property": "electronic permittivity and Born charges", "method": {"name": "HSE06 perturbation theory, with the ions held, on the structure from r²SCAN", "program": "dft", "known_error": "In our tests of HSE06 on 19 crystals without moments, the electronic permittivity was typically 2% from the measured one, and at worst 35% too low."}, "notes": ["Those differ slightly, which adds to the error of any difference between the runs, and can by itself fail a check.", "The indices and the reflectance, at normal incidence, hold well below the gap and above the vibrations, and the polarisability is by Clausius and Mossotti's relation. A single permittivity is a mean over directions, and the single index and the reflectance follow from the mean electronic permittivity. The principal indices are listed lowest first, and the birefringence is their spread.", "Tensors have x along a and y in the plane of a and b, and a Born tensor is that of the atom at its site's listed position, with a row for each direction of the field. An element's sites are numbered in the structure's order.", "The structure's stability wasn't tested in HSE06.", "The remaining notes are on the crystal's structure and ground state.", "The gap in r²SCAN is typically 20 to 30% too narrow, by our tests."], "caution": "Some of these results are doubtful; see the notes after them.", "values": {"electronic_permittivity": 4.75, "refractive_index": 2.18, "principal_refractive_indices": [2.17, 2.174, 2.197], "birefringence": 0.027, "reflectance_below_the_gap": 0.138, "electronic_polarisability_Å3_per_formula_unit": 29.4, "electronic_permittivity_tensor": [[4.74, 0, -0.04], [0, 4.71, 0], [-0.04, 0, 4.81]], "born_charges_e": [{"site": "Ca", "mean": 2.54, "tensor": [[2.57, -0.03, -0.11], [0.18, 2.5, -0.19], [0.1, -0.5, 2.54]]}, {"site": "P", "mean": 2.06, "tensor": [[2.24, -0.34, -0.15], [-0.4, 1.94, -0.46], [-0.22, -0.25, 2.0]]}, {"site": "S1", "mean": -1.58, "tensor": [[-1.51, 0.45, 0.29], [0.43, -1.93, -0.21], [0.26, -0.21, -1.28]]}, {"site": "S2", "mean": -1.51, "tensor": [[-1.83, -0.01, 0.25], [-0.11, -1.16, 0.1], [0.19, -0.09, -1.55]]}, {"site": "S3", "mean": -1.51, "tensor": [[-1.47, 0.08, -0.28], [0.17, -1.35, -0.33], [-0.33, -0.43, -1.71]]}]}, "structure": {"cell": {"a": 6.575, "b": 7.316, "c": 11.135, "beta": 124.07}, "sites": [["Ca", "4e", 0.2134, 0.1193, 0.2525], ["P", "4e", 0.1351, 0.6087, 0.0659], ["S", "4e", 0.0797, 0.1937, 0.9324], ["S", "4e", 0.2748, 0.6933, 0.9531], ["S", "4e", 0.3832, 0.0067, 0.7592]], "relaxed_in": "r²SCAN", "starting_structure": "a calculated one from the Materials Project"}, "ground_state": {"method": "r²SCAN", "program": "dft", "energy_above_hull_meV_per_atom": 0, "magnetic_order": "none"}, "notes_on_the_results": {"notes": ["The field's k-mesh was a little too coarse. So HSE06's response is corrected by two thirds of the change that r²SCAN shows from that mesh to a converged one, since HSE06's electronic permittivity changed by about that share in our tests. Uncorrected, the mean electronic permittivity is 4.64."]}, "run_times": {"this_property": ["HSE06 single point (20 atoms, 8 k-points): 14 s on 16 vCPUs (AMD EPYC).", "HSE06 DFPT permittivity and Born charges with their ground state (20 atoms, 8 k-points): 10 min on 16 vCPUs (AMD EPYC).", "r²SCAN DFPT permittivity and Born charges with their ground state (20 atoms, 8 k-points): 39 s on 16 vCPUs (AMD EPYC).", "r²SCAN DFPT permittivity and Born charges with their ground state (20 atoms, 24 k-points, further k-points of its own for the field's response): 18 s on 16 vCPUs (AMD EPYC).", "Together these used 3.0 vCPU-hours."]}}